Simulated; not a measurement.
{"material": "CuZn(110) on CeO₂(111) (fluorite structure)", "family": "metal films on oxides and halides", "design": {"metal": "CuZn(110)", "substrate": "CeO2(111)"}, "interface": "CuZn(110) on CeO₂(111) (fluorite structure)", "metal_structure": "caesium chloride", "model": "A clean film on a clean face, at 0 K. It is strained to a common cell with at least six of its atoms to a layer, and never to a smaller one or a multiple of that, even where the two lattices match, so it usually meets the face at many different sites. The work of adhesion is the work to part them, or twice the metal's surface energy if that is less. The contact angle follows from it by the Young–Dupré equation.", "method": "r²SCAN+rVV10 with PAW at 450 eV, in the DFT code. The learned potential PET-MAD searched for the face's reconstruction and the film's placing, and DFT relaxed the lowest that it found, with the ceramic's lower half held and the film's outer layers rigid. There is no dipole correction. Each material's crystal and surface energy, and an insulator's band edges, were calculated once beforehand, and aren't among this design's timed runs.", "check_against_measurements": {"summary": "The work of adhesion was compared with published wetting, mostly read at second hand (Harding 1970, Ogino 1973, Li 1992, Gladkikh 2015, and others). Nearly all is of liquid drops, whose works were divided by 0.78, the median ratio of the liquids' measured tensions to the calculated surface energies. On 46 pairs, changes were 0.73 J/m² off, against 0.84 for predicting none, but changes of substrate alone were no better than predicting none, and Fe, Co and Ni on silica came out about 1 J/m² too low. So the least change is supported only for a change of metal. A single contact angle, fitted to all pairs, does better, at 0.60. Pairs that reacted in the laboratory were left out, though some are allowed here, such as Ti on MgO. The angle was not scored, and the height and the barrier are unchecked. Three pairs that were found later, on Y₂O₃ and BaTiO₃, were missed by 0.4 to 0.6 J/m², and leave those figures nearly as they are. Only 16 of the listed crystals were compared, so the rest are unchecked, as are films of Sb, Bi and compounds.", "properties": {"work of adhesion": {"bar": "missed, with an error in a change of 0.73 J/m² where at most 0.45 was allowed, and 73% of signs right where 80% were needed", "least_change_taken_as_resolved": "0.8 J/m²"}}, "failed": {"a work of adhesion's change between two substrates": "an error in a change of 0.68 J/m², against a bar of 0.45 and 0.60 for predicting no change"}}, "known_limit": "The work to part is the strained film's, while the metal's surface energy is the unstrained one. The contact angle, the cap on the work of adhesion and any interface energy therefore mix the two, and may be biased where the strain changes the film's area by over 5%, as it does in this cell. The size of that bias wasn't calculated.", "warnings": ["A barrier below about 1 eV may be no barrier at all, since r²SCAN's Fermi level stops near its own conduction edge, which lies up to 0.8 eV below HSE06's.", "There is no Hubbard U, and no spin unless the metal is a magnet, so electrons that pass to the oxide's cations are poorly described.", "The film is perfectly ordered, and none of its elements is let gather at a face. Its contact angle is only formal."], "work_of_adhesion_J_per_m2": 1.14, "work_to_part_J_per_m2": 1.14, "work_to_part_before_sides_relax_J_per_m2": 1.64, "work_to_part_by_PET_MAD_J_per_m2": 1.11, "given_back_as_sides_relax_J_per_m2": {"film": 0.19, "ceramic": 0.31}, "contact_angle_degrees": 107, "metal_surface_energy_J_per_m2": 1.61, "ceramic_surface_energy_mean_of_both_faces_J_per_m2": 1.06, "first_layer_above_highest_ceramic_atom_angstrom": 2.0, "first_layer_to_nearest_ceramic_atom": {"Cu–O": {"least_angstrom": 1.95, "mean_angstrom": 2.52, "film_atoms": 8, "film_atoms_near_the_least": 4, "near_means_within_angstrom": 0.35}, "Cu–Ce": {"least_angstrom": 3.19, "mean_angstrom": 3.37, "film_atoms": 8, "film_atoms_near_the_least": 7, "near_means_within_angstrom": 0.35}, "Zn–O": {"least_angstrom": 1.96, "mean_angstrom": 2.48, "film_atoms": 8, "film_atoms_near_the_least": 4, "near_means_within_angstrom": 0.35}, "Zn–Ce": {"least_angstrom": 3.23, "mean_angstrom": 3.36, "film_atoms": 8, "film_atoms_near_the_least": 7, "near_means_within_angstrom": 0.35}}, "in_the_top_angstrom_of_a_cell_of_the_bare_face": "1 O and 1 Ce", "area_angstrom2": 101.8, "film_principal_strains": [0.0606, 0.0044], "angle_as_laid_between_film_shortest_in_plane_bond_and_face_shortest_repeat_degrees": 8.9, "k_mesh": [3, 3, 1], "electron_barrier_with_HSE06_edges_eV": 0.82, "ceramic_HSE06_gap_on_its_mesh_eV": 3.7, "barrier_range_over_the_middle_atoms_eV": 0.37, "barrier_definition": "The bulk's HSE06 conduction edge, lined up on the electrostatic potential at the slab's middle atoms, less the slab's r²SCAN+rVV10 Fermi level. The range is the span of those atoms' line-ups. That span is between single sites of a thin, relaxed slab, and isn't the mean's error. In 173 test designs the innermost atoms alone moved the mean by at most about 0.25 eV.", "bulk_HSE06_and_r2SCAN_edges_seconds_on_16_CPUs": 5, "crystals": ["CuZn is indexed in Pm-3m, with a = 2.906 Å, as DFT relaxed it. It started from the Crystallography Open Database's entry 9008814, which PET-MAD relaxed first."], "structure_relaxed_by_PET_MAD": {"cell_angstrom": [[7.666, 6.639, 0.0], [-7.666, 6.639, 0.0], [0.0, 0.0, 27.131]], "elements": ["O", "O", "O", "O", "O", "O", "O", "O", "Ce", "Ce", "Ce", "Ce", "Ce", "Ce", "Ce", "Ce", "O", "O", "O", "O", "O", "O", "O", "O", "O", "O", "O", "O", "O", "O", "O", "O", "Ce", "Ce", "Ce", "Ce", "Ce", "Ce", "Ce", "Ce", "O", "O", "O", "O", "O", "O", "O", "O", "O", "O", "O", "O", "O", "O", "O", "O", "Ce", "Ce", "Ce", "Ce", "Ce", "Ce", "Ce", "Ce", "O", "O", "O", "O", "O", "O", "O", "O", "Zn", "Zn", "Zn", "Zn", "Zn", "Zn", "Zn", "Zn", "Cu", "Cu", "Cu", "Cu", "Cu", "Cu", "Cu", "Cu", "Zn", "Zn", "Zn", "Zn", "Zn", "Zn", "Zn", "Zn", "Cu", "Cu", "Cu", "Cu", "Cu", "Cu", "Cu", "Cu", "Zn", "Zn", "Zn", "Zn", "Zn", "Zn", "Zn", "Zn", "Cu", "Cu", "Cu", "Cu", "Cu", "Cu", "Cu", "Cu", "Zn", "Zn", "Zn", "Zn", "Zn", "Zn", "Zn", "Zn", "Cu", "Cu", "Cu", "Cu", "Cu", "Cu", "Cu", "Cu"], "positions_angstrom": [[-0.001, 8.852, 5.5], [-5.751, 5.532, 5.5], [1.915, 5.532, 5.5], [3.832, 8.852, 5.5], [-1.918, 5.532, 5.5], [-3.835, 8.852, 5.5], [5.748, 5.532, 5.5], [-0.001, 2.213, 5.5], [-1.918, 7.746, 6.263], [-0.002, 11.066, 6.263], [-0.002, 4.426, 6.263], [1.915, 7.746, 6.263], [-3.835, 4.426, 6.263], [-5.751, 7.746, 6.263], [3.832, 4.426, 6.263], [5.748, 7.746, 6.263], [-3.834, 6.639, 7.05], [-1.918, 9.959, 7.05], [-1.918, 3.319, 7.05], [-0.001, 6.639, 7.05], [1.915, 9.959, 7.05], [7.665, 6.639, 7.05], [1.915, 3.319, 7.05], [3.832, 6.639, 7.05], [-1.918, 7.745, 8.576], [-0.001, 11.065, 8.576], [-0.001, 4.426, 8.576], [1.915, 7.745, 8.576], [-3.834, 4.426, 8.576], [-5.751, 7.745, 8.576], [3.832, 4.426, 8.576], [5.749, 7.745, 8.576], [-3.833, 6.639, 9.373], [-1.917, 9.959, 9.373], [-1.917, 3.32, 9.373], [-0.0, 6.639, 9.373], [1.917, 9.959, 9.373], [0.0, 0.0, 9.373], [1.917, 3.32, 9.373], [3.833, 6.639, 9.373], [-0.012, 8.832, 10.216], [-5.736, 5.551, 10.21], [1.934, 5.556, 10.212], [3.84, 8.836, 10.23], [-1.917, 5.547, 10.233], [-3.828, 8.837, 10.221], [5.753, 5.544, 10.23], [-0.022, 2.204, 10.218], [-3.83, 6.622, 11.851], [-1.946, 9.989, 11.801], [-1.949, 3.363, 11.824], [0.017, 6.582, 11.824], [1.918, 9.988, 11.738], [7.688, 6.595, 11.819], [1.912, 3.349, 11.732], [3.852, 6.619, 11.859], [0.007, 8.829, 12.496], [-5.762, 5.529, 12.509], [1.923, 5.513, 12.523], [3.826, 8.867, 12.54], [-1.913, 5.544, 12.568], [-3.823, 8.862, 12.521], [5.752, 5.526, 12.567], [-0.003, 2.236, 12.492], [-1.819, 7.777, 13.46], [0.008, 10.945, 13.488], [0.027, 4.33, 13.538], [1.944, 7.864, 13.454], [-3.992, 4.387, 13.538], [-5.741, 7.896, 13.464], [3.698, 4.363, 13.522], [5.859, 7.748, 13.46], [3.028, 11.184, 15.395], [9.522, 8.431, 15.336], [6.562, 7.656, 15.33], [5.717, 11.929, 15.816], [4.827, 16.103, 15.724], [8.507, 12.621, 15.615], [-0.045, 10.333, 15.354], [3.871, 7.04, 15.677], [1.71, 8.342, 15.352], [0.916, 12.689, 15.713], [5.708, 5.304, 15.85], [4.852, 9.454, 15.79], [3.905, 13.644, 15.739], [7.536, 10.217, 15.39], [6.567, 14.324, 15.351], [10.782, 11.279, 15.403], [3.198, 8.889, 17.491], [2.393, 13.1, 17.609], [-0.45, 12.399, 17.673], [6.338, 9.929, 17.594], [5.348, 14.097, 17.61], [9.109, 10.638, 17.396], [8.123, 14.821, 17.451], [11.894, 11.369, 17.641], [1.442, 10.655, 17.362], [8.12, 8.196, 17.34], [5.341, 7.462, 17.587], [4.198, 11.304, 17.604], [3.186, 15.499, 17.458], [7.236, 12.379, 17.675], [6.384, 16.626, 17.522], [10.019, 13.05, 17.552], [2.857, 11.144, 19.576], [9.566, 8.655, 19.576], [6.691, 7.825, 19.576], [5.732, 11.974, 19.576], [4.774, 16.124, 19.576], [8.607, 12.804, 19.576], [-0.018, 10.314, 19.576], [3.816, 6.995, 19.576], [1.899, 8.655, 19.576], [0.941, 12.804, 19.576], [5.732, 5.335, 19.576], [4.774, 9.485, 19.576], [3.816, 13.634, 19.576], [7.649, 10.314, 19.576], [6.69, 14.464, 19.576], [10.524, 11.144, 19.576], [3.336, 9.07, 21.631], [2.378, 13.219, 21.631], [-0.497, 12.389, 21.631], [6.211, 9.9, 21.631], [5.253, 14.049, 21.631], [9.086, 10.73, 21.631], [8.128, 14.879, 21.631], [11.961, 11.559, 21.631], [1.42, 10.729, 21.631], [8.128, 8.24, 21.631], [5.253, 7.41, 21.631], [4.295, 11.559, 21.631], [3.336, 15.709, 21.631], [7.17, 12.389, 21.631], [6.211, 16.539, 21.631], [10.045, 13.219, 21.631]]}, "structure_relaxed_by_DFT": {"cell_angstrom": [[7.666, 6.639, 0.0], [-7.666, 6.639, 0.0], [0.0, 0.0, 27.131]], "elements": ["O", "O", "O", "O", "O", "O", "O", "O", "Ce", "Ce", "Ce", "Ce", "Ce", "Ce", "Ce", "Ce", "O", "O", "O", "O", "O", "O", "O", "O", "O", "O", "O", "O", "O", "O", "O", "O", "Ce", "Ce", "Ce", "Ce", "Ce", "Ce", "Ce", "Ce", "O", "O", "O", "O", "O", "O", "O", "O", "O", "O", "O", "O", "O", "O", "O", "O", "Ce", "Ce", "Ce", "Ce", "Ce", "Ce", "Ce", "Ce", "O", "O", "O", "O", "O", "O", "O", "O", "Zn", "Zn", "Zn", "Zn", "Zn", "Zn", "Zn", "Zn", "Cu", "Cu", "Cu", "Cu", "Cu", "Cu", "Cu", "Cu", "Zn", "Zn", "Zn", "Zn", "Zn", "Zn", "Zn", "Zn", "Cu", "Cu", "Cu", "Cu", "Cu", "Cu", "Cu", "Cu", "Zn", "Zn", "Zn", "Zn", "Zn", "Zn", "Zn", "Zn", "Cu", "Cu", "Cu", "Cu", "Cu", "Cu", "Cu", "Cu", "Zn", "Zn", "Zn", "Zn", "Zn", "Zn", "Zn", "Zn", "Cu", "Cu", "Cu", "Cu", "Cu", "Cu", "Cu", "Cu"], "positions_angstrom": [[-0.001, 8.852, 5.5], [-5.751, 5.532, 5.5], [1.915, 5.532, 5.5], [3.832, 8.852, 5.5], [-1.918, 5.532, 5.5], [-3.835, 8.852, 5.5], [5.748, 5.532, 5.5], [-0.001, 2.213, 5.5], [-1.918, 7.746, 6.263], [-0.002, 11.066, 6.263], [-0.002, 4.426, 6.263], [1.915, 7.746, 6.263], [-3.835, 4.426, 6.263], [-5.751, 7.746, 6.263], [3.832, 4.426, 6.263], [5.748, 7.746, 6.263], [-3.834, 6.639, 7.05], [-1.918, 9.959, 7.05], [-1.918, 3.319, 7.05], [-0.001, 6.639, 7.05], [1.915, 9.959, 7.05], [7.665, 6.639, 7.05], [1.915, 3.319, 7.05], [3.832, 6.639, 7.05], [-1.918, 7.745, 8.576], [-0.001, 11.065, 8.576], [-0.001, 4.426, 8.576], [1.915, 7.745, 8.576], [-3.834, 4.426, 8.576], [-5.751, 7.745, 8.576], [3.832, 4.426, 8.576], [5.749, 7.745, 8.576], [-3.833, 6.639, 9.373], [-1.917, 9.959, 9.373], [-1.917, 3.32, 9.373], [0.0, 6.639, 9.373], [1.917, 9.959, 9.373], [0.0, 0.0, 9.373], [1.917, 3.32, 9.373], [3.833, 6.639, 9.373], [-0.013, 8.837, 10.199], [-5.744, 5.552, 10.209], [1.931, 5.55, 10.207], [3.84, 8.838, 10.22], [-1.919, 5.542, 10.231], [-3.829, 8.835, 10.214], [5.754, 5.54, 10.231], [-0.02, 2.206, 10.205], [-3.828, 6.624, 11.836], [-1.939, 9.98, 11.786], [-1.944, 3.353, 11.81], [0.01, 6.593, 11.796], [1.915, 9.98, 11.722], [7.68, 6.61, 11.813], [1.911, 3.337, 11.72], [3.857, 6.624, 11.832], [0.008, 8.834, 12.459], [-5.757, 5.522, 12.485], [1.929, 5.517, 12.48], [3.819, 8.863, 12.504], [-1.907, 5.545, 12.531], [-3.832, 8.86, 12.487], [5.755, 5.527, 12.533], [-0.002, 2.23, 12.463], [-1.836, 7.765, 13.437], [0.014, 10.95, 13.475], [0.032, 4.351, 13.504], [1.942, 7.833, 13.391], [-3.99, 4.38, 13.526], [-5.728, 7.874, 13.448], [3.716, 4.377, 13.487], [5.833, 7.754, 13.461], [3.01, 11.182, 15.396], [9.472, 8.428, 15.321], [6.577, 7.67, 15.335], [5.706, 11.945, 15.802], [4.832, 16.113, 15.715], [8.487, 12.564, 15.575], [0.009, 10.282, 15.349], [3.911, 7.008, 15.654], [1.729, 8.241, 15.284], [0.91, 12.656, 15.69], [5.748, 5.287, 15.816], [4.839, 9.465, 15.783], [3.892, 13.666, 15.711], [7.512, 10.215, 15.348], [6.56, 14.318, 15.303], [10.787, 11.273, 15.356], [3.147, 8.893, 17.408], [2.402, 13.101, 17.561], [-0.464, 12.423, 17.635], [6.359, 9.93, 17.547], [5.359, 14.098, 17.565], [9.126, 10.636, 17.337], [8.095, 14.833, 17.374], [11.88, 11.409, 17.59], [1.418, 10.685, 17.401], [8.14, 8.178, 17.363], [5.328, 7.505, 17.558], [4.205, 11.28, 17.575], [3.197, 15.508, 17.428], [7.246, 12.362, 17.639], [6.36, 16.649, 17.506], [9.989, 13.092, 17.493], [2.858, 11.147, 19.517], [9.566, 8.657, 19.517], [6.691, 7.827, 19.517], [5.733, 11.977, 19.517], [4.774, 16.126, 19.517], [8.608, 12.806, 19.517], [-0.017, 10.317, 19.517], [3.816, 6.997, 19.517], [1.899, 8.657, 19.517], [0.941, 12.806, 19.517], [5.733, 5.337, 19.517], [4.774, 9.487, 19.517], [3.816, 13.636, 19.517], [7.649, 10.317, 19.517], [6.691, 14.466, 19.517], [10.524, 11.147, 19.517], [3.337, 9.072, 21.572], [2.379, 13.222, 21.572], [-0.496, 12.392, 21.572], [6.212, 9.902, 21.572], [5.254, 14.051, 21.572], [9.087, 10.732, 21.572], [8.128, 14.881, 21.572], [11.962, 11.562, 21.572], [1.42, 10.732, 21.572], [8.128, 8.242, 21.572], [5.253, 7.412, 21.572], [4.295, 11.562, 21.572], [3.337, 15.711, 21.572], [7.17, 12.392, 21.572], [6.212, 16.541, 21.572], [10.045, 13.222, 21.572]]}, "notes_on_the_results": {"warnings": ["The ceramic's top, from which the height is taken, is at its highest O, and 0.28 Å above the bare face's. Of the atoms in its outer 1 Å, 8 of 8 O have risen by 0.15 to 0.28 Å. The rest have kept their heights within 0.1 Å."]}, "run_times": ["search of a film's placings with PET-MAD (136 atoms): 122 s on 16 vCPUs (AMD EPYC).", "r²SCAN+rVV10 relaxation of a slab, 3 runs (72 to 136 atoms): 473 to 4,909 s each on 16 vCPUs (AMD EPYC, Intel Xeon).", "r²SCAN+rVV10 relaxation of a slab, 2 runs (64 atoms): 54 to 641 s each on 16 vCPUs (AMD EPYC, Intel Xeon).", "r²SCAN+rVV10 levels of a slab (136 atoms): 1,488 s on 16 vCPUs (AMD EPYC)."]}